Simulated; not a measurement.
{"formula": "NaRhCl4", "space_group": "C2/c", "property": "band gap", "method": {"name": "HSE06, without phonons or spin–orbit coupling, but for the values that name the coupling", "program": "dft", "known_error": "In our tests on 13 compounds of Ru, Rh or Os without moments, to which it gave under 2.3 eV, HSE06's gap was always wider than the measured one, by 0.35 eV on average."}, "notes": ["If this gap lies between the filled and the empty d levels of Rh, excitations within that shell can absorb light far below it.", "HSE06's band edges were sought on its k-mesh, at points where the ground state's bands lie at or near their edges, and where its own levels pointed to a narrower gap. So a place that symmetry doesn't fix is usually taken from those bands, and is only rough.", "Coordinates of k are in the reciprocal axes of the conventional cell."], "structure": {"cell": {"a": 7.127, "b": 15.106, "c": 6, "beta": 120.18}, "sites": [["Na", "4e", 0, 0.1912, 0.25], ["Rh", "4e", 0, 0.4421, 0.25], ["Cl", "8f", 0.2125, 0.447, 0.7007], ["Cl", "8f", 0.2246, 0.3339, 0.2311]], "relaxed_in": "r²SCAN+rVV10", "starting_structure": "a calculated one from the Alexandria database"}, "values": {"band_gap_eV": 3.34, "gap_type": "indirect", "valence_top_at": "zone-boundary point k = (0, 1, 0)", "conduction_bottom_at": "zone-boundary point k = (0.5, 0.5, −0.5)", "least_direct_gap_eV": 3.43, "least_direct_gap_at": "near k = (0.5, 0.83, −0.42)", "band_gap_with_spin_orbit_eV": 3.32}, "ground_state": {"method": "r²SCAN+rVV10", "program": "dft", "energy_above_hull_meV_per_atom": 47, "band_gap_eV": 2.03, "magnetic_order": "none"}, "notes_on_the_results": {"notes": ["The gap with spin–orbit coupling is HSE06's, less the 0.02 eV that the coupling takes from the gap in r²SCAN on this structure."]}, "run_times": {"this_property": ["HSE06 single point with band energies (12 atoms, 40 k-points, bands at 7 k-points): 28 s on 16 vCPUs (Intel Xeon).", "r²SCAN single point, 2 runs (12 atoms): 7 s (40 k-points) and 32 s (144 k-points) on 4 vCPUs.", "r²SCAN single point with band energies (12 atoms, 40 k-points, bands at 65 k-points): 9 s on 16 vCPUs (Intel Xeon).", "r²SCAN single point with band energies (12 atoms, 40 k-points, bands at 30 k-points): 23 s on 4 vCPUs (Intel Xeon).", "r²SCAN+SOC single point with band energies (12 atoms, 40 k-points, with a search for the band edges over many further k-points): 16 s on 16 vCPUs (Intel Xeon).", "Together these used 18 vCPU-minutes.", "Of these, the runs added for a study of the band edges with spin–orbit coupling (methods run: r²SCAN, r²SCAN+SOC) used 11 vCPU-minutes.", "A calculation may also rest on runs that weren't added for it."]}}